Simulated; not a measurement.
{"material": "amorphous HfAl₂O₅", "defect": "In in place of Al", "method": "These results are calculated by density functional theory, in the hybrid HSE06 unless a key names another functional. The film is modelled by 6 periodic cells, with no surface, which were chosen from 8 for a low energy and a wide gap. First the learned potential PET-MAD-S 1.6 quenched them from the melt at about 70 K/ps, with springs to keep hot anions from pairing. r²SCAN then aged each by keeping whichever of over 100 local disturbances lowered it, and r²SCAN+rVV10 relaxed it to zero stress. Plain r²SCAN then relaxed its atoms once more. Each site is a random Al atom of a cell. The film only relaxes about the defect, and isn't melted or annealed with it, so an impurity that was there during growth may be bonded otherwise. Our plane-wave PAW DFT code relaxed each charge at fixed volume and spin, first in r²SCAN (500 eV) from distorted starts and from the neighbouring charges' structures, and then in HSE06 (450 eV) from the best of those, at the k-point (¼, ¼, ¼), with Γ too for the band edges. Spin–orbit coupling and zero-point motion are left out. Charged cells have Kumagai and Oba's correction, and vertical levels that of Gake et al., both in our own code, with the film's dielectric constants from perturbation theory in r²SCAN, at Γ in one to three of its cells.", "known_error": "In our tests, mostly on vacancies, H and main-group guests in oxides and nitrides, a site's thermodynamic level in HSE06 moved by 0.05 eV in VASP at the same structures (root mean square), by 0.2 in a cell four times as large, and by 0.2 with 60% more starts, which moved a mean of six sites by 0.1. Most hardly moved, and a few by 1 eV or more. Those starts moved HSE06's vertical levels by 0.4 eV, and formation energies in both HSE06 and r²SCAN by 0.2, apart from two sites in Si₃N₄. Where we compared them, HSE06's gaps of such cells lay from about 1.5 eV under measured ones (SiO₂ and AlN) to about 1 over (Nb₂O₅), so whether a level near an edge is in a real film's gap isn't settled.", "check_against_measurements": "In HSE06, eleven vertical levels in amorphous oxides were 0.9 eV from measured absorption, photoemission and detrapping energies (root mean square), which misses our bar of 0.6, though an absorption also has the attraction that these leave out. The error in a change was 1.2 eV, against 2.1 for predicting none. HSE06's thermodynamic levels in two silicate glasses failed against redox potentials in melts: under 80% of pairs were in order, and changes were worse than predicting none. A melt compensates each charge and these cells don't, and the errors follow the defect's charge, by about 1 eV for each unit.", "definitions": "A level is the Fermi level at which two relaxed charges are equal in energy, whatever barrier lies between them. A vertical level keeps the atoms of its first charge, and has no attraction between electron and hole. Each method's edges are its own highest filled and lowest empty levels of the same cell with nothing added. They can be tail states, and they and the film's own traps can lie on the miscoordinated atoms that a fast quench leaves. U is the level at which a charge gains an electron less that at which it loses one. It is given only at sites where every carrier is on or beside the defect, and the spin on the In changes in both steps with no bond between anions made or broken, so its mean needn't be the difference of the mean levels. A carrier counts as spread if under about half of it lies in a sphere of 15 atoms' volume. So small a cell can't hold a shallow, hydrogen-like state. A state with no unpaired electron is spin-restricted. Each method has its own state of each charge, which is the lowest that it found, except that one with a spread carrier has to be 0.7 eV lower to count, and one with a carrier trapped elsewhere 0.5 eV. Charges that weren't tried can be lower, as the film itself can trap further carriers. A bond is any contact within 0.45 Å of the covalent radii's sum that no third atom bridges at over 80°. Formation energies have the Fermi level at the method's own valence edge, and exchange atoms with tetragonal In and fcc Al. They leave out what the glass itself gained, where undoing the defect shows a gain. If the In held all the change, its formal valence would be the charge plus 3. An atom's spin or share is that in its Voronoi cell.", "charges_tried": ["+1", "0", "−1", "−2"], "site": "3 of 6", "place_angstrom": [1.59, 0.49, 8.94], "bonds_of_the_Al_that_was_there_in_r2scan": "O at 1.77, O at 1.78, O at 1.82, O at 1.89, O at 1.93 Å", "the_host_cells_atoms_by_number_of_bonds_in_r2scan": {"Al": {"4": 9, "5": 15, "6": 4}, "Hf": {"6": 4, "7": 8, "8": 2}, "O": {"2": 1, "3": 47, "4": 22}}, "structure_before_relaxing_made_from_the_r2scan_host": {"lattice_angstrom": [[10.481, 0.263, -0.038], [0.264, 10.59, -0.136], [-0.039, -0.135, 10.837]], "positions_angstrom": {"Al1": [2.54, 3.18, 4.39], "Al2": [7.61, 3.88, 3.61], "Al3": [4.09, 4.8, 6.17], "Al4": [2.14, 8.14, 10.09], "Al5": [4.67, 5.15, 3.28], "Al6": [9.76, 1.92, 10.57], "Al7": [3.72, 10.26, 3.5], "Al8": [9.7, 6.68, 6.04], "Al9": [6.31, 9.16, 2.06], "Al10": [3.95, 3.42, 10.56], "Al11": [9.69, 4.06, 1.84], "Al12": [10.24, 7.91, 8.89], "Al13": [7.59, 6.3, 1.47], "Al14": [4.96, 1.39, 8.42], "Al15": [0.6, 8.87, 3.81], "Al16": [2.54, 2.82, 7.79], "Al17": [7.03, 5.8, 5.54], "Al18": [2.71, 5.88, 8.88], "Al19": [3.35, 7.82, 2.44], "Al20": [9.65, 8.5, 0.91], "Al21": [8.26, 8.24, 3.76], "Al22": [1.1, 8.61, 6.72], "Al23": [0.82, 0.79, 4.53], "Al24": [1.73, 5.48, 1.15], "Al25": [1.81, 6.0, 4.28], "Al26": [3.59, 10.35, 6.35], "Al27": [10.05, 3.88, 5.13], "Hf28": [7.59, 8.49, 7.12], "Hf29": [4.67, 6.72, 10.85], "Hf30": [1.92, 1.95, 1.38], "Hf31": [9.55, 1.03, 7.12], "Hf32": [7.17, 3.52, 10.49], "Hf33": [4.58, 7.74, 7.24], "Hf34": [7.5, 0.05, 9.79], "Hf35": [8.48, 0.85, 2.29], "Hf36": [7.74, 6.49, 9.3], "Hf37": [5.11, 1.92, 2.23], "Hf38": [4.42, 10.18, 0.06], "Hf39": [10.28, 4.29, 8.42], "Hf40": [7.05, 3.12, 7.06], "Hf41": [6.4, 0.3, 5.38], "O42": [5.92, 7.19, 5.9], "O43": [7.96, 4.56, 1.71], "O44": [9.86, 8.2, 7.03], "O45": [2.31, 8.97, 3.36], "O46": [3.54, 5.99, 7.27], "O47": [9.78, 6.16, 9.02], "O48": [5.51, 3.45, 0.78], "O49": [1.46, 7.47, 8.39], "O50": [1.8, 4.37, 8.51], "O51": [10.19, 2.38, 1.48], "O52": [0.83, 7.2, 5.14], "O53": [5.82, 8.59, 0.39], "O54": [3.98, 3.45, 3.28], "O55": [5.61, 10.54, 9.31], "O56": [8.08, 6.46, 7.06], "O57": [5.83, 0.27, 1.38], "O58": [9.23, 0.88, 9.25], "O59": [10.29, 5.06, 6.48], "O60": [0.83, 10.07, 7.77], "O61": [8.57, 6.69, 4.64], "O62": [2.51, 3.87, 0.84], "O63": [0.13, 5.12, 1.5], "O64": [9.0, 2.91, 7.6], "O65": [8.76, 10.03, 0.68], "O66": [7.3, 4.57, 8.74], "O67": [1.02, 1.2, 10.51], "O68": [7.99, 1.82, 0.42], "O69": [9.35, 3.62, 10.21], "O70": [10.23, 0.31, 3.19], "O71": [5.78, 4.56, 6.37], "O72": [2.15, 6.3, 10.61], "O73": [7.14, 7.6, 2.54], "O74": [0.38, 8.28, 10.57], "O75": [5.58, 1.7, 6.75], "O76": [7.02, 2.29, 3.01], "O77": [7.91, 10.47, 7.52], "O78": [7.94, 1.5, 5.73], "O79": [4.77, 8.89, 3.0], "O80": [2.9, 8.75, 6.54], "O81": [3.98, 2.82, 8.86], "O82": [4.47, 6.33, 1.99], "O83": [0.94, 2.09, 8.15], "O84": [2.09, 6.49, 2.61], "O85": [7.81, 9.14, 5.25], "O86": [3.59, 5.64, 4.64], "O87": [0.47, 9.8, 5.34], "O88": [3.74, 1.65, 11.16], "O89": [6.23, 7.64, 8.49], "O90": [0.09, 1.95, 5.62], "O91": [8.02, 4.15, 5.43], "O92": [2.73, 9.84, 9.73], "O93": [4.16, 5.06, 9.86], "O94": [9.83, 8.37, 2.75], "O95": [8.5, 8.55, 9.11], "O96": [3.12, 0.86, 7.83], "O97": [5.28, 9.72, 6.41], "O98": [4.96, 0.77, 4.01], "O99": [6.61, 2.11, 9.07], "O100": [3.21, 0.46, 2.07], "O101": [6.57, 5.88, 0.04], "O102": [3.09, 3.32, 6.12], "O103": [1.64, 2.03, 3.42], "O104": [3.3, 8.44, 0.77], "O105": [1.22, 4.37, 4.44], "O106": [2.6, 0.41, 5.05], "O107": [7.59, 10.04, 3.11], "O108": [8.67, 7.14, 0.4], "O109": [3.78, 7.56, 9.22], "O110": [6.33, 5.11, 3.8], "O111": [9.38, 3.67, 3.52], "In112": [1.59, 0.49, 8.94]}}, "gap_in_hse06_ev": 5.73, "gap_in_r2scan_ev": 4.53, "levels": [{"charges": "+1/0", "above_valence_edge_in_hse06_ev": 0.86, "below_conduction_edge_in_hse06_ev": 4.87, "above_valence_edge_in_r2scan_ev": 0.16, "notes_on_hse06": ["Here a carrier lies mainly on the film's atoms beyond the defect's first neighbours at charge +1, in a trap that the film has anyway or that the defect made."]}, {"charges": "0/−1", "above_valence_edge_in_hse06_ev": 5.4, "below_conduction_edge_in_hse06_ev": 0.33, "above_valence_edge_in_r2scan_ev": 4.47}, {"charges": "−1/−2", "above_valence_edge_in_hse06_ev": 3.86, "below_conduction_edge_in_hse06_ev": 1.87, "above_valence_edge_in_r2scan_ev": 3.14}, {"charges": "0/−2", "above_valence_edge_in_hse06_ev": 4.63, "below_conduction_edge_in_hse06_ev": 1.1, "above_valence_edge_in_r2scan_ev": 3.8}], "vertical_levels": [{"from_charge": "−1", "to_charge": "0", "above_valence_edge_in_hse06_ev": 2.94, "below_conduction_edge_in_hse06_ev": 2.79}, {"from_charge": "−1", "to_charge": "−2", "above_valence_edge_in_hse06_ev": 5.75, "below_conduction_edge_in_hse06_ev": -0.02, "notes_on_hse06": ["Here it lies within the conduction band."]}, {"from_charge": "−2", "to_charge": "−1", "above_valence_edge_in_hse06_ev": 2.01, "below_conduction_edge_in_hse06_ev": 3.72}], "u_by_charge_in_hse06_ev": {"−1": -1.54}, "states_in_hse06": [{"charge": "+1", "unpaired_electrons": 1, "carriers": "some trapped elsewhere in the film", "lowest_of_the_charges_tried_at_fermi_levels": "below 0.86 eV", "formation_energy_in_r2scan_ev": 4.73, "correction_included_in_hse06_ev": 0.27, "bonds_of_the_added_In": "O at 1.96, O at 2.04, O at 2.05, O at 2.05, O at 2.26 Å", "atoms_with_most_spin": [{"atom": "O93", "spin": 0.64, "from_the_added_atom_angstrom": 5.3, "bonds": "Al at 1.85, Al at 2.00, Hf at 2.13 Å"}, {"atom": "O72", "spin": 0.3, "from_the_added_atom_angstrom": 5.1, "bonds": "Al at 1.78, Al at 1.92, Al at 1.95, Hf at 2.57 Å"}], "other_minima": [{"uncorrected_energy_over_this_in_hse06_ev": 0.24, "unpaired_electrons": 1}, {"uncorrected_energy_over_this_in_hse06_ev": 0.57, "unpaired_electrons": 1}], "unpaired_electrons_tried_in_either_method": [1], "starts": {"HSE06": 3, "r²SCAN": 13}, "largest_force_ev_per_angstrom": 0.037, "relaxed_positions_of_atoms_that_moved_over_0.15_angstrom": {"Al1": [2.48, 3.25, 4.26], "Al6": [9.67, 2.04, 10.68], "Al8": [9.78, 6.51, 5.97], "Al10": [3.77, 3.27, 10.55], "Al11": [9.96, 4.31, 2.33], "Al15": [0.59, 9.09, 3.39], "Al22": [1.05, 8.5, 6.45], "Al27": [9.51, 3.45, 5.57], "Hf28": [7.69, 8.34, 7.06], "Hf31": [9.34, 0.94, 7.15], "Hf37": [5.18, 1.95, 2.41], "Hf40": [6.88, 3.24, 7.18], "O43": [8.1, 4.64, 1.93], "O44": [9.86, 8.03, 6.96], "O45": [2.3, 9.17, 3.09], "O48": [5.36, 3.24, 0.7], "O51": [10.3, 2.82, 1.46], "O52": [0.92, 6.95, 5.31], "O56": [8.08, 6.3, 7.07], "O59": [10.3, 4.86, 6.36], "O60": [0.58, 9.92, 7.55], "O63": [0.05, 5.37, 1.48], "O64": [8.95, 2.99, 7.4], "O66": [7.07, 4.56, 8.8], "O67": [0.66, 0.77, 10.91], "O69": [9.2, 3.62, 10.03], "O70": [10.22, 0.45, 3.05], "O72": [2.27, 6.19, 10.64], "O81": [4.07, 2.98, 8.76], "O83": [0.92, 2.23, 8.28], "O84": [2.08, 6.67, 2.57], "O87": [0.51, 9.61, 5.06], "O88": [3.26, 1.52, 10.72], "O90": [0.06, 1.72, 5.75], "O91": [7.8, 4.11, 5.47], "O92": [2.89, 9.63, 9.65], "O93": [3.95, 5.02, 9.99], "O96": [3.17, 0.99, 7.73], "O100": [3.39, 0.65, 2.05], "O102": [2.93, 3.4, 6.02], "O105": [1.3, 4.44, 3.77], "O109": [3.84, 7.42, 9.21], "O111": [9.37, 3.58, 3.8], "In112": [1.42, 0.41, 9.04]}}, {"charge": "0", "unpaired_electrons": 0, "lowest_of_the_charges_tried_at_fermi_levels": "above 0.86 eV and below 4.63 eV", "formation_energy_in_r2scan_ev": 4.9, "bonds_of_the_added_In": "O at 1.96, O at 2.01, O at 2.04, O at 2.05, O at 2.25 Å", "unpaired_electrons_tried_in_either_method": [0], "starts": {"HSE06": 1, "r²SCAN": 12}, "largest_force_ev_per_angstrom": 0.028, "relaxed_positions_of_atoms_that_moved_over_0.15_angstrom": {"Al3": [3.94, 4.86, 6.13], "Al6": [9.75, 2.07, 10.73], "Al8": [9.72, 6.48, 5.99], "Al11": [10.07, 4.26, 2.5], "Al13": [7.81, 6.29, 1.53], "Al15": [0.61, 9.05, 3.46], "Al22": [1.07, 8.42, 6.53], "Al25": [1.76, 5.98, 4.14], "Al27": [9.43, 3.37, 5.59], "Hf31": [9.33, 0.9, 7.15], "Hf32": [7.19, 3.56, 10.64], "Hf40": [6.85, 3.31, 7.28], "O43": [8.1, 4.6, 1.96], "O44": [9.8, 8.03, 6.94], "O45": [2.33, 9.03, 3.19], "O51": [10.37, 2.81, 1.53], "O52": [0.89, 6.9, 5.32], "O56": [8.05, 6.31, 7.05], "O59": [10.23, 4.82, 6.36], "O60": [0.53, 9.86, 7.59], "O63": [-0.01, 5.35, 1.58], "O64": [8.9, 2.94, 7.41], "O66": [7.16, 4.58, 8.86], "O67": [0.84, 0.96, 10.85], "O68": [8.09, 1.89, 0.54], "O69": [9.29, 3.64, 10.06], "O71": [5.61, 4.63, 6.45], "O78": [8.06, 1.35, 5.54], "O83": [0.92, 2.22, 8.24], "O87": [0.54, 9.58, 5.13], "O90": [0.08, 1.7, 5.78], "O91": [7.73, 4.07, 5.5], "O92": [2.88, 9.7, 9.74], "O101": [6.69, 5.85, 0.16], "O102": [2.92, 3.39, 6.05], "O105": [1.17, 4.38, 3.81], "O111": [9.28, 3.43, 3.82], "In112": [1.4, 0.37, 8.98]}}, {"charge": "−1", "unpaired_electrons": 1, "carriers": "on or beside the defect", "formation_energy_in_r2scan_ev": 9.36, "correction_included_in_hse06_ev": -0.03, "bonds_of_the_added_In": "O at 2.00, O at 2.10, O at 2.17, O at 2.26, O at 2.48, O at 2.48 Å", "atoms_with_most_spin": [{"atom": "Hf30", "spin": 0.32, "from_the_added_atom_angstrom": 3.1, "bonds": "O at 2.06, O at 2.09, O at 2.11, O at 2.20, O at 2.21, O at 2.24 Å"}, {"atom": "In112", "spin": 0.22}], "other_minima": [{"uncorrected_energy_over_this_in_hse06_ev": -0.29, "unpaired_electrons": 1, "carriers": "some trapped elsewhere in the film"}], "unpaired_electrons_tried_in_either_method": [1], "starts": {"HSE06": 2, "r²SCAN": 16}, "largest_force_ev_per_angstrom": 0.05, "relaxed_positions_of_atoms_that_moved_over_0.15_angstrom": {"Al6": [9.47, 2.18, 10.57], "Al10": [3.77, 3.32, 10.46], "Al11": [9.52, 4.13, 1.69], "Al16": [2.64, 2.71, 7.68], "Hf30": [1.71, 2.04, 1.26], "Hf31": [9.66, 1.13, 7.05], "Hf32": [6.87, 3.52, 10.44], "Hf37": [5.19, 1.95, 2.43], "Hf39": [10.43, 4.18, 8.56], "O43": [7.78, 4.63, 1.83], "O48": [5.27, 3.17, 0.72], "O50": [1.93, 4.29, 8.47], "O51": [10.0, 2.34, 1.47], "O60": [0.66, 9.98, 7.73], "O64": [9.01, 2.95, 7.75], "O66": [7.06, 4.56, 8.71], "O67": [0.63, 2.56, 10.23], "O68": [7.81, 1.81, 0.4], "O69": [8.9, 3.86, 10.45], "O81": [4.12, 2.89, 8.72], "O83": [0.96, 2.07, 7.78], "O88": [3.17, 1.54, 10.66], "O90": [0.01, 1.96, 5.46], "O92": [2.78, 9.66, 9.68], "O96": [3.25, 0.91, 7.72], "O100": [3.28, 0.68, 2.02], "O111": [9.4, 3.85, 3.45], "In112": [1.3, 0.6, 9.33]}}, {"charge": "−2", "unpaired_electrons": 0, "carriers": "on or beside the defect", "lowest_of_the_charges_tried_at_fermi_levels": "above 4.63 eV", "formation_energy_in_r2scan_ev": 12.5, "correction_included_in_hse06_ev": 0.12, "bonds_of_the_added_In": "O at 2.08, O at 2.13, O at 2.38, O at 2.49, Hf at 2.92 Å", "unpaired_electrons_tried_in_either_method": [0, 2], "starts": {"HSE06": 1, "r²SCAN": 33}, "largest_force_ev_per_angstrom": 0.038, "relaxed_positions_of_atoms_that_moved_over_0.15_angstrom": {"Al4": [2.21, 7.94, 10.01], "Al6": [9.41, 2.24, 10.55], "Al10": [3.76, 3.26, 10.55], "Al11": [9.47, 4.16, 1.68], "Al16": [2.66, 2.63, 7.72], "Al18": [2.98, 5.66, 8.93], "Hf30": [1.63, 2.04, 1.23], "Hf31": [9.85, 1.27, 7.14], "Hf32": [6.79, 3.52, 10.47], "Hf36": [7.8, 6.35, 9.31], "Hf37": [5.19, 1.91, 2.5], "Hf38": [4.26, 10.31, 0.07], "Hf39": [10.55, 4.19, 8.57], "Hf41": [6.46, 0.29, 5.58], "O43": [7.75, 4.67, 1.93], "O48": [5.25, 3.15, 0.82], "O50": [2.04, 4.27, 8.45], "O51": [9.93, 2.38, 1.48], "O55": [5.53, 10.64, 9.43], "O56": [8.12, 6.31, 7.12], "O58": [9.12, 1.0, 9.27], "O60": [0.6, 10.0, 7.89], "O64": [9.05, 3.07, 7.82], "O66": [7.0, 4.56, 8.74], "O67": [0.54, 2.74, 10.26], "O68": [7.76, 1.82, 0.42], "O69": [8.77, 3.93, 10.58], "O72": [2.12, 6.17, 10.53], "O76": [7.09, 2.3, 3.15], "O77": [7.5, 10.28, 7.65], "O78": [8.06, 1.45, 6.04], "O83": [0.96, 2.13, 7.77], "O88": [3.15, 1.53, 10.75], "O90": [0.05, 1.99, 5.43], "O92": [2.85, 9.58, 9.58], "O93": [4.25, 4.94, 10.05], "O96": [3.32, 0.93, 7.66], "O100": [3.28, 0.65, 2.07], "O109": [3.82, 7.34, 9.22], "O111": [9.4, 3.87, 3.45], "In112": [0.77, -0.03, 10.04]}}]}